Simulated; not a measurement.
{"formula": "CrMnCo2", "space_group": "P4/mmm", "property": "magnetic ground state among collinear orders", "method": {"name": "r²SCAN", "program": "dft", "known_error": "On metals of V to Ni other than oxides and halides in our tests, it told rightly whether a magnet has a net moment or is an antiferromagnet in 82 of 96, made strong magnets' net moments 14% too large on average, and gave moments to 13 of 22 that have no magnetic order. Its competing phases and elements may have used any of our builds. Put on one zero, their energies agreed within 0.13 meV per atom in nine of ten, but about one magnetic run in fifty ended in another state."}, "notes": ["The moments are spins alone, and a site's is that within a sphere whose radius is about 0.4 of its atom's shortest bond.", "Moments that are too large can reverse the polarisation's sign, as they do in iron.", "r²SCAN puts the magnetic metals Cr, Fe and Co too low in energy beside many of their compounds, so one that has been made can seem unstable, most of all where that element is among its competing phases.", "In our tests r²SCAN made most magnetic metals' net moments too large, a few by over half. A weak moment can be several times too large, and even a large one may not be real."], "caution": "Some of these results are doubtful; see the notes after them.", "values": {"magnetic_order": "ferrimagnetic", "kind_of_order_is_decided_in_this_method": true, "net_moment_μB_per_formula_unit": 2.78, "magnetisation_T": 0.68, "site_moments_μB": {"Cr": -3.02, "Mn": 3.16, "Co": 1.56}, "spin_polarisation_at_fermi_level_percent": -89, "list_of_orders": [{"order": "the ground state's order (spins opposed in all of the Cr–Mn pairs at 2.49 Å, none of the Co–Co pairs at 2.49 Å, all of the Co–Cr pairs at 2.61 Å and none of the Cr–Cr pairs at 3.85 Å)", "energy_meV_per_magnetic_atom": 0}, {"order": "Cr and Co opposed to Mn (spins opposed in all of the Cr–Mn pairs at 2.49 Å, none of the Co–Co pairs at 2.49 Å, none of the Co–Cr pairs at 2.61 Å and none of the Cr–Cr pairs at 3.85 Å)", "energy_meV_per_magnetic_atom": 51}, {"order": "spins opposed in all of the Cr–Mn pairs at 2.49 Å, none of the Co–Co pairs at 2.49 Å, half of the Co–Cr pairs at 2.61 Å and all of the Cr–Cr pairs at 3.85 Å", "energy_meV_per_magnetic_atom": 147}]}, "structure": {"cell": {"a": 3.524, "c": 3.847}, "sites": [["Cr", "1a", 0, 0, 0], ["Mn", "1c", 0.5, 0.5, 0], ["Co", "2e", 0, 0.5, 0.5]], "relaxed_in": "r²SCAN", "starting_structure": "a calculated one from the Alexandria database"}, "ground_state": {"method": "r²SCAN", "program": "dft", "energy_above_hull_meV_per_atom": 140}, "notes_on_the_results": {"notes": ["By their coarse meshes of k-points, the list's energies can be several meV off.", "The polarisation is averaged over about 0.1 eV, and is negative since it favours the minority spin.", "In a separate calculation of its elastic constants at 0 K, a strain lowered the structure's energy, so it came out mechanically unstable. These values are for it undistorted.", "Spins are opposed in all of the Cr–Mn pairs at 2.49 Å and in all of the Co–Cr pairs at 2.61 Å.", "This is the lowest state found from 17 collinear starts. The list's distances and energies, per Cr or Mn or Co atom, are from rougher runs with fewer k-points, on the structure relaxed from parallel spins. Some spins of a parallel start turned over by themselves, so there is no relaxed parallel state to compare with. The list leaves out further states, from +268 up."]}}